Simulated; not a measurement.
{"formula": "Ba4Nb2TeO12", "space_group": "R3m", "property": "point defect", "of": {"defect": "interstitial H"}, "method": {"name": "r²SCAN supercell at one k-point, searched from several starting structures in PBEsol, corrected for its size, and set against HSE06's band edges", "program": "VASP 6.6.1, with our DFT code for the band edges and the permittivity, and pydefect 0.10.1 for the correction"}, "notes": ["Charges from +1 to −1 were calculated, in a supercell of 57 atoms whose images lie 10.0 Å apart. There, at one mean-value k-point, away from Γ, VASP relaxed eleven defect structures with PBEsol, and then, with r²SCAN, the best at each charge that the defect held. A relaxation stops, often at its first step in the second functional, once it is predicted to gain under 4 meV more in the first or 8 meV in the second, and that gain is counted. One that runs out of steps may have up to 50 meV left. The size correction (after Kumagai and Oba) uses a static permittivity of 17 to 35 by axis.", "Only its likeliest places were calculated, so a lower one may have been missed. Only the nearest neighbours are listed, so longer bonds may be left out. In such a compound of Nb, HSE06's gap may be too wide as well as too narrow, and the levels' depths err with it. The edges' error also passes into the formation energies of charged states, and of those with a shallow or localised carrier.", "The remaining notes are on the crystal's structure and ground state.", "In a wide-gap oxide of Ti, V, Nb, Ta, Mo or W, the gap in r²SCAN is typically 0 to 15% below the measured edge of absorption, by our tests."], "structure": {"cell": {"a": 5.793, "c": 28.393}, "sites": [["Ba", "3a", 0, 0, 0], ["Ba", "3a", 0, 0, 0.1478], ["Ba", "3a", 0, 0, 0.4228], ["Ba", "3a", 0, 0, 0.576], ["Nb", "3a", 0, 0, 0.2854], ["Nb", "3a", 0, 0, 0.8642], ["Te", "3a", 0, 0, 0.7063], ["O", "9b", 0.161, 0.839, 0.7402], ["O", "9b", 0.1695, 0.8305, 0.5023], ["O", "9b", 0.1711, 0.8289, 0.9172], ["O", "9b", 0.1721, 0.8279, 0.3299]], "relaxed_in": "r²SCAN", "starting_structure": "a guess, made by putting other elements into another crystal's structure, and relaxing or resizing it with learned potentials"}, "values": {"host_band_gap_eV": 4.43, "stable_charges": [1, -1], "transition_levels": [{"charges": "+1/-1", "above_valence_band_eV": 2.78, "below_conduction_band_eV": 1.66}], "formation_energy_with_fermi_level_at_valence_band_top_eV": {"+1": -2.06, "0": 1.27, "-1": 3.49}, "formation_energy_with_fermi_level_in_mid_gap_eV": 0.16, "growth_for_these_energies": {"favours_the_defect": "most", "chemical_potentials_from_elements_at_0_K_eV": {"H": -0.97}, "in_equilibrium_with": ["solid Ba₃Te₂O₉ from the Materials Project", "solid Ba₃TeO₆ (structure by analogy)", "solid BaTeO₃·H₂O from OQMD"]}}, "ground_state": {"method": "r²SCAN", "program": "our DFT code", "energy_above_hull_meV_per_atom": 1, "magnetic_order": "none"}, "notes_on_the_results": {"notes": ["Aligned by the mean electrostatic potential, HSE06's valence-band top lies 0.80 eV below r²SCAN's, and its conduction-band bottom 0.33 eV above r²SCAN's, whose gap is 3.31 eV with the supercell's settings. These values leave out spin–orbit coupling, which narrows the ground state's gap by 0.02 eV. Unless it is said below, a deep level stays put while those edges move, so its depth changes by that edge's shift.", "The level (+1/−1) takes more than one electron at once (negative U), and there the charge 0 lies 0.55 eV higher.", "At a charge of +1, it has 1 O at 1.01 Å. At a charge of −1, it has 1 O at 1.00 Å.", "These energies put the crystal 1 meV per atom above its competing phases of other formulas, which is within the functional's error, so it is taken as level with them, which narrows the chemical potentials' range or fixes them. From H₂ gas at 1000 K and 1 bar, whatever else that would form, H⁺ costs −2.32 eV with the Fermi level at the valence-band top.", "In r²SCAN the lowest state at a charge of −1 came from the proton's own structure, and lies 0.94 eV below the best from the other starting structures. From +1 to that state the H stays bonded to O, and one Te–O bond lengthens from 2.02 to 2.48 Å.", "H is bonded at −1 as it is at +1, so it isn't a hydride there, and the two electrons are on the host.", "H₂ and O₂ are taken as no richer than at 1000 K and 1 bar, and all else is at 0 K. Steam and hydrogen's other gaseous compounds are counted only as solids at 0 K, so in a crystal that hydrogen reduces easily the true formation energy is higher. With the Fermi level less than 2.06 eV above the valence-band top, or less than 0.94 eV below the conduction-band bottom, its energy is below zero, so it would form until it had pushed the Fermi level back."], "on_the_method": {"known_error": "This sort of defect wasn't checked systematically, but donors' levels deeper than 0.1 eV were 0.4 eV from measured ones on average, and anion vacancies' 0.6 eV; formation energies were 0.5 eV off for Schottky and Frenkel pairs, nearly all in halides, and a like calculation of neutral oxygen vacancies was 0.8 eV off."}}, "run_times": {"this_property": ["Our DFT code, r²SCAN single point (19 atoms, 32 k-points): 12 s on 4 vCPUs (AMD EPYC).", "Our DFT code, HSE06 single point with band energies (19 atoms, 25 k-points, bands at 3 k-points): 44 s on 16 vCPUs (AMD EPYC).", "Our DFT code, r²SCAN single point with band energies (19 atoms, 64 k-points, bands at 4 k-points): 14 s on 4 vCPUs (AMD EPYC).", "Our DFT code, r²SCAN DFPT Γ-point phonons, permittivity and Born charges with their ground state (19 atoms, 32 k-points, further k-points of its own for the field's response): 43 s on 16 vCPUs (AMD EPYC).", "pydefect, finite-size charge corrections, 12 runs: 2 s each on 4 vCPUs (Intel Xeon), summing to 24 s.", "Its runs, timed or not, include those on the perfect crystal, and any on an element, but not those behind its hull of competing phases."]}}